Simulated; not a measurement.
{"formula": "La5Si3O", "space_group": "I4/mcm", "property": "orbital make-up of the electronic states", "method": {"name": "r²SCAN, with Löwdin's projections of the states", "program": "our DFT code", "known_error": "In our tests on 61 crystals, our DFT code and VASP agreed within 0.05 eV on a centre and 1 point on a share nine times in ten, but another choice of orbitals often changes a share by 10 to 60% of itself, and typically moves a centre by 0.1 eV, or by 0.3 for an early metal's d and 0.7 for a metal's p."}, "notes": ["Our DFT code projects the states on free atoms' orbitals, made orthogonal by Löwdin's method, and our own script averages over energy, so counts and shares are approximate.", "A shell's centre is the mean energy of the middle 80% of its filled states, over all its element's atoms, and its marks are the means around their 10% and 90% points. Its count includes its share of the bonds, so a formally empty shell has one too.", "What a shell has below the lowest energy that is counted, as in the 2s bands of N, O and F, is left out, so its count can be short.", "Energies are from the Fermi level, and states are counted down to −12 eV. A shell may have gaps between its marks, so its centre is a mean and needn't be a level. Weight in a distant band can pull a mark far out, and the centre too.", "Densities of states are of both spins, and are converged to about 5%, except beside narrow peaks and in dips. Those at the Fermi level are averaged over about 0.1 eV, so beside a steep edge they take in its tail.", "The rest of the states lies in shells that aren't named, such as most elements' outer s, or in no orbital, as between the atoms. Most metals' empty p shells aren't projected on, so their neighbours' counts and shares take in part of that weight.", "The d shell of La is wide enough to take in part of the neighbours' states, so its weight in the filled states and at the Fermi level can be too high.", "The f shell of La is empty in the free atom, so its count is mixed in from other states, and its weight in the filled states and at the Fermi level depends much on the projection."], "caution": "The crystal's structure or ground state is in some doubt; see the notes after the results.", "values": {"filled_shells": {"La 5d": {"electrons_per_atom": 2.0, "centre_eV": -2.15, "lower_mark_eV": -6.2, "upper_mark_eV": -0.2}, "La 4f": {"electrons_per_atom": 0.2, "centre_eV": -1.98, "lower_mark_eV": -5.4, "upper_mark_eV": -0.2}, "Si 3p": {"electrons_per_atom": 2.9, "centre_eV": -1.87, "lower_mark_eV": -3.0, "upper_mark_eV": -1.0}, "O 2p": {"electrons_per_atom": 4.6, "centre_eV": -5.08, "lower_mark_eV": -5.2, "upper_mark_eV": -4.6}}, "states_at_the_fermi_level_per_eV_per_atom": 0.68, "mean_states_per_eV_per_atom_in_ranges_from_the_fermi_level": {"−1.5 to 0 eV": 0.62, "−0.3 to 0 eV": 0.67, "0 to 0.3 eV": 0.74, "0 to 1.5 eV": 0.92}, "shares_at_the_fermi_level_percent": {"La 5d": 80, "La 4f": 7, "Si 3p": 6, "O 2p": 1, "the rest": 6}, "states_at_the_fermi_level_per_eV_per_atom_of_its_element": {"La 5d": 0.98, "La 4f": 0.083, "Si 3p": 0.13, "O 2p": 0.061}}, "structure": {"cell": {"a": 8.116, "c": 14.296}, "sites": [["La", "4c", 0, 0, 0], ["La", "16l", 0.1638, 0.6638, 0.1478], ["Si", "4a", 0, 0, 0.25], ["Si", "8h", 0.3824, 0.8824, 0], ["O", "4b", 0, 0.5, 0.25]], "relaxed_in": "r²SCAN", "starting_structure": "a calculated one from the Alexandria database"}, "ground_state": {"method": "r²SCAN", "program": "our DFT code", "energy_above_hull_meV_per_atom": 18, "magnetic_order": "ferromagnetic"}, "notes_on_the_results": {"notes": ["Within 1.5 eV of the Fermi level the density of states, per eV and atom and averaged over about 0.1 eV, is highest (1.34) at the upper end of that range. Within 1.5 eV of the Fermi level it is lowest (0.11) at −0.65 eV.", "The remaining notes are on the crystal's structure and ground state.", "DFT often gives a metal weak moments that the real one lacks, so this one's may not be real."]}, "run_times": {"this_property": ["Our DFT code, r²SCAN single point with density of states (18 atoms, 5×5×5 k-mesh, 10×10×10 k-mesh for the density of states, spin-polarised): 96 s on 16 vCPUs (AMD EPYC)."]}}